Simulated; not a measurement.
{"formula": "Pd2MoO6", "space_group": "P4_2/mnm", "property": "refractive index and optical absorption", "method": {"name": "r²SCAN by independent particles, moved to HSE06's gap, without excitons, local fields, phonons or spin–orbit coupling", "program": "dft", "known_error": "We have no test on magnets, and in our tests on 54 other crystals with direct gaps over 1.2 eV, it missed the refractive index measured below the gap by 3% on average."}, "notes": ["The onsets share the error of HSE06's gap. In our one test on a magnet of a 4d or 5d metal HSE06's gap was about 2 eV wider than the measured one, and in 44 magnetic insulators of 3d metals it missed by 0.7 eV on average.", "Coordinates of k are in the reciprocal axes of the conventional cell.", "The remaining notes are on the crystal's structure and ground state.", "r²SCAN can choose the wrong magnetic order, or give one to a crystal that really has none."], "caution": "Some of these results are doubtful; see the notes after them.", "values": {"refractive_index_at_long_wavelengths": 4.95, "electronic_permittivity": 24.5, "refractive_index_at_589_nm": 1.5, "refractive_index_at_589_nm_by_polarisation": {"across c": 1.46, "along c": 1.8}, "birefringence_at_long_wavelengths": 0.204, "birefringence_at_589_nm": 0.332, "abbe_number": null, "onset_of_direct_absorption_at_1_per_μm_eV": 1.12, "onset_above_band_gap_eV": 0.3, "onset_of_direct_absorption_at_10_per_μm_eV": 1.19, "direct_absorption_at_589_nm_per_μm": 67, "efficiency_of_an_ideal_solar_cell_0.5_μm_thick_by_direct_absorption_percent": 21.3}, "structure": {"cell": {"a": 4.663, "c": 9.233}, "sites": [["Pd", "4e", 0, 0, 0.3331], ["Mo", "2a", 0, 0, 0], ["O", "4f", 0.297, 0.297, 0], ["O", "8j", 0.3114, 0.3114, 0.3407]], "relaxed_in": "r²SCAN", "starting_structure": "a calculated one from the Alexandria database"}, "ground_state": {"method": "r²SCAN", "program": "dft", "energy_above_hull_meV_per_atom": 95, "magnetic_order": "antiferromagnetic"}, "notes_on_the_results": {"notes": ["Every transition is moved up by 0.83 eV, which makes the least direct gap 1.12 eV, as in HSE06. The band gap in HSE06 is 0.82 eV, and without phonons nothing is absorbed between the two.", "The transition across r²SCAN's least direct gap, at a point near k = (0.23, 0, 0.5), is weak: its Kane energy 2|p|²/m is 0.41 eV, as a mean over polarisations (0.62 across c and 0.00 along c). No transition at that point up to 3.0 eV higher has a mean Kane energy of 1 eV. But absorption is strong just above that gap, so the transition across the least direct gap doesn't describe the edge.", "The polarisations' onsets lie close together: their spread, from where one reaches 1 per μm to where all do, is 0.03 eV.", "Up to 8 eV, the mean ε₂, smoothed by 0.1 eV, has peaks of 64 at 1.4 eV and 11 at 3.6 eV.", "Light of 589 nm lies above the direct gap, so the index there is the real part of a complex one, which we haven't tested and which can change fast with the wavelength. The mean index rises by 0.1967 from 656 to 486 nm, for an Abbe number of 2.5, which doesn't count, since the crystal absorbs at or near those wavelengths.", "Sunlight (AM1.5G) offers 53.2 mA/cm² above the band gap of 0.82 eV, of which a film 500 nm thick on a mirror, with no reflection at its front, absorbs 43.6 by direct transitions. With only the radiative loss of a perfect absorber with that gap, a film's efficiency would be 21.3%. That is as uncertain as the absorption near the edge.", "The shift exceeds the gap that it corrects, so the strength of the absorption near the edge is uncertain. Where that absorption is strong, the index is uncertain too, even at long wavelengths. In a magnet one shift for all transitions is crude, and those within an ion's own shell, which colour many such crystals, are missing.", "HSE06 can hold up moments and open a false gap in a compound of a 4d or 5d metal that is really a metal, as many ruthenates and molybdates are.", "The remaining notes are on the crystal's structure and ground state.", "Without a U, the gap in r²SCAN of a compound with moments on an open d shell can be several times too narrow."]}, "run_times": {"this_property": ["HSE06 single point with band energies, 2 runs (18 atoms, 75 k-points, bands at 15 k-points, spin-polarised): 48 to 69 s each on 16 vCPUs (AMD EPYC).", "PBEsol+U single point, 6 runs (18 atoms, 18 k-points, spin-polarised): 10 to 16 s each on 4 vCPUs (Intel Xeon), summing to 70 s.", "PBEsol+U search for the lowest filling of the orbitals (18 atoms, 18 k-points, spin-polarised, light settings): 65 s on 4 vCPUs (Intel Xeon).", "r²SCAN single point with independent-particle optics (18 atoms, 192 k-points, 48-point k-mesh for the optics, 164 bands, k·p interpolation between the k-points, spin-polarised): 3.6 min on 4 vCPUs (Intel Xeon).", "r²SCAN single point with independent-particle optics (18 atoms, 192 k-points, 1 k-point for the optics, 51 empty bands, spin-polarised): 2.0 min on 4 vCPUs (Intel Xeon).", "Together these used 62 vCPU-minutes."]}}